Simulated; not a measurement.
{"formula": "C6H12CuN6O10", "space_group": "P-1", "property": "effective masses", "method": {"name": "r²SCAN+rVV10 without spin–orbit coupling or phonons, as the bare bands' conductivity masses, averaged over each edge's carriers at 300 K", "program": "The DFT code and BoltzTraP2 26.3.1"}, "notes": ["A carrier's mass is the harmonic mean over directions.", "The distance to the next band is the least at one k-point, among the states within 0.1 eV of the edge.", "A density-of-states mass is that of one band with both spins which would hold as many carriers.", "The moments are held in their order, which a real crystal may have lost at 300 K. Another order, even of nearly the same energy, can halve or double a heavy mass.", "Values are capped at 50 mₑ. A heavier mass is only rough, and the interpolation's noise can make it far too light.", "Coordinates of k are in the reciprocal axes of the conventional cell.", "The remaining notes are on the crystal's structure and ground state.", "Without a U, the gap in r²SCAN+rVV10 of a compound with moments on an open d shell can be several times too narrow.", "r²SCAN+rVV10 can choose the wrong magnetic order, or give one to a crystal that really has none."], "caution": "Some of these results are doubtful; see the notes after them.", "values": {"electron_mass_mₑ": "over 50", "electron_masses_by_direction_mₑ": {"at 6° from a": 31, "at 14° from the normal to the ac plane": "over 50", "at 7° from the normal to the ab plane": "over 50"}, "electron_density_of_states_mass_mₑ": 14, "effective_density_of_conduction_states_at_300_K_per_cm3": 1.3e+21, "conduction_bottom_at": "zone-boundary point k = (0, 0, 0.5)", "distance_to_the_next_conduction_band_of_its_spin_eV": 2.05, "distance_to_the_conduction_bottom_of_the_other_spin_eV": 2.08, "hole_mass_mₑ": 30, "hole_masses_by_direction_mₑ": {"at 5° from c": 13, "at 22° from [1−10]": "over 50", "at 13° from [110]": "over 50"}, "hole_density_of_states_mass_mₑ": 12, "effective_density_of_valence_states_at_300_K_per_cm3": 1.1e+21, "valence_top_at": "zone-boundary point k = (0.5, 0.5, 0.5)", "distance_to_the_next_valence_band_of_its_spin_eV": 0.5, "distance_to_the_valence_top_of_the_other_spin_eV": 0.32}, "structure": {"cell": {"a": 6.752, "b": 6.949, "c": 7.415, "alpha": 89.65, "beta": 69.62, "gamma": 73.5}, "sites": [["Cu", "1a", 0, 0, 0], ["C", "2i", 0.0575, 0.655, 0.2066], ["C", "2i", 0.1259, 0.7723, 0.3319], ["C", "2i", 0.2839, 0.8805, 0.2139], ["O", "2i", 0.0379, 0.2561, 0.9028], ["O", "2i", 0.2428, 0.9853, 0.0838], ["O", "2i", 0.2538, 0.8229, 0.696], ["O", "2i", 0.3943, 0.3308, 0.4504], ["O", "2i", 0.4278, 0.5875, 0.8298], ["N", "2i", 0.0897, 0.4616, 0.2241], ["N", "2i", 0.428, 0.6915, 0.6945], ["N", "2i", 0.4614, 0.8709, 0.252], ["H", "2i", 0.0275, 0.1121, 0.5811], ["H", "2i", 0.0524, 0.3775, 0.1358], ["H", "2i", 0.1816, 0.3947, 0.3034], ["H", "2i", 0.194, 0.6777, 0.4263], ["H", "2i", 0.4285, 0.065, 0.8369], ["H", "2i", 0.5014, 0.7905, 0.3568]], "relaxed_in": "r²SCAN+rVV10", "starting_structure": "a measured one from the Crystallography Open Database"}, "ground_state": {"method": "r²SCAN+rVV10", "program": "dft", "energy_above_hull_meV_per_atom": 312, "magnetic_order": "ferromagnetic", "kind_of_order_is_decided_in_this_method": false}, "notes_on_the_results": {"notes": ["Electrons, whose edge lies at the zone-boundary point k = (0, 0, 0.5): 31.0 mₑ at 6° from a, 74 at 14° from the normal to the ac plane and 750 at 7° from the normal to the ab plane, with a harmonic mean of 64. Their density-of-states mass, that of one band with both spins which would hold as many carriers as all their valleys do, is 13.7 mₑ. At the edge's own wavevector, the next band of its spin lies 2.08 eV higher. Among the states within 0.1 eV of the edge, that vertical distance falls to about 2.05 eV. The other spin's edge lies about 2.08 eV higher.", "The valence band comes within 0.02 eV of its top at the zone-boundary point k = (0, 0, 0.5) too.", "Holes, whose edge lies at the zone-boundary point k = (0.5, 0.5, 0.5): 12.6 mₑ at 5° from c, 56 at 22° from [1−10] and 540 at 13° from [110], with a harmonic mean of 30.3. Their band comes within 0.02 eV of that edge at the zone-boundary point k = (0, 0, 0.5), where the gap counts as direct. Their density-of-states mass, that of one band with both spins which would hold as many carriers as all their valleys do, is 12.5 mₑ. At the edge's own wavevector, the next band of its spin lies 0.61 eV lower. Among the states within 0.1 eV of the edge, that vertical distance falls to about 0.50 eV. The other spin's edge lies about 0.32 eV lower.", "HSE06 puts the conduction bottom at Γ, so the electrons' masses may differ from these.", "The gap of these bands, 1.48 eV, is well under HSE06's, 4.07, but HSE06 can overstate the gaps of such compounds, so either may be the nearer.", "The remaining notes are on the crystal's structure and ground state.", "The magnetic order is undecided, since the lowest states are too close to rank with confidence."], "on_the_method": {"known_error": "We have no test on magnets or on crystals of molecules or on bands as narrow as its electrons' and holes', whose masses depend strongly on the functional, and whose real carriers often hop as small polarons."}}, "run_times": {"this_property": ["r²SCAN+rVV10 single point with band energies, 5 runs (35 atoms, 150 k-points, spin-polarised): from 25 s (bands at 88 k-points) to 61 s (bands at 1 k-point) on 16 vCPUs, summing to 4.1 min.", "BoltzTraP2, band interpolation and Boltzmann transport (35 atoms, 3 bands, 165 irreducible k-points): 3 s on 4 vCPUs (AMD EPYC).", "Together these used 66 vCPU-minutes."]}}